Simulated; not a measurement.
{"formula": "CsTl2FeCl5", "space_group": "I4/mcm", "property": "altermagnetism and spin splitting", "method": {"name": "r²SCAN+U+rVV10 (U = 2.5 eV on Fe)", "program": "dft", "known_error": "Its classing of a given order agreed with a second analysis for all 137 antiferromagnets in our tests, so it is as sure as the calculated order and structure."}, "notes": ["The values leave out spin–orbit coupling.", "The remaining notes are on the crystal's structure and ground state.", "In our tests on five chlorides and bromides, the gap in r²SCAN with a U was up to 1.5 eV too narrow.", "r²SCAN+U+rVV10 can choose the wrong magnetic order, or give one to a crystal that really has none."], "structure": {"cell": {"a": 8.475, "c": 14.641}, "sites": [["Cs", "4a", 0, 0, 0.25], ["Tl", "8h", 0.161, 0.661, 0], ["Fe", "4b", 0, 0.5, 0.25], ["Cl", "4c", 0, 0, 0], ["Cl", "16l", 0.1489, 0.6489, 0.3505]], "relaxed_in": "r²SCAN+U+rVV10 (U = 2.5 eV on Fe)", "starting_structure": "a calculated one from the Alexandria database"}, "values": {"is_altermagnet": false, "largest_spin_moment_within_a_sphere_μB": 3.48}, "ground_state": {"method": "r²SCAN+U+rVV10", "program": "dft", "energy_above_hull_meV_per_atom": 24, "magnetic_order": "antiferromagnetic"}, "notes_on_the_results": {"notes": ["In the calculated order, spins are opposed in all of the Fe–Fe pairs at 5.99 Å and in all at 7.32 Å. The real crystal's pattern can be another.", "It isn't an altermagnet, since an inversion takes one spin's atoms to the other's, which makes the two spins' bands the same at every k-point. None of the orders that were searched is one."]}}